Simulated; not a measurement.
{"formula": "BiCdO2Cl", "space_group": "P2_1/m", "property": "phonon spectrum", "method": {"name": "harmonic phonons by finite displacements in r²SCAN+rVV10", "program": "The DFT code for the forces and phonopy 4.13 for the interpolation, with our own scripts for the force constants and sums", "known_error": "In our tests of r²SCAN on insulators without moments, the highest optical frequency at Γ, without any longitudinal shift, was typically 1.3% from the measured one (91 crystals) and the entropy at 298 K 1.2% (62), with nine in ten within about 6 and 4%, but one soft polar mode was 30% too low."}, "notes": ["The force constants are from frozen waves at 8 distinct wavevectors, on a superlattice that is at least 8 Å across.", "The LO–TO splitting is from Born charges and ε∞ found by perturbation theory with r²SCAN.", "The optical frequencies at Γ are without the shift of the longitudinal modes.", "The sums over the modes are given whether or not the crystal survives to each temperature, and leave out anharmonicity and thermal expansion.", "An instability between the calculated wavevectors could be missed, as could a weak one to a uniform strain.", "The Debye temperature is that of a Debye spectrum with the same mean frequency, and can lie far from the usual one, which rests on the sound waves.", "The dispersion's lines are in the reciprocal axes of the conventional cell, and run from Γ up to the wave that doubles the primitive cell. A point with * is interpolated, which is least sure for the lowest branches, and can make a real mode imaginary. At ζ = 0 the longitudinal modes have their shift for that direction. On a superlattice under 10 Å across, a low mode with * can be off by half or more, as one was in our test of HfVGe. Here the interpolation may well make the lowest modes too soft.", "Wavevectors q are in the reciprocal axes of the conventional cell.", "The vibrations are calculated without spin–orbit coupling, which can shift them with such heavy atoms.", "The remaining notes are on the crystal's structure and ground state.", "Without spin–orbit coupling, a wide gap in r²SCAN+rVV10 of an oxide of Bi is typically within about 10% of the measured edge of absorption."], "caution": "Some of these results are doubtful; see the notes after them.", "structure": {"cell": {"a": 6.035, "b": 4.132, "c": 7.586, "beta": 101.66}, "sites": [["Bi", "2e", 0.193, 0.25, 0.406], ["Cd", "2e", 0.1616, 0.25, 0.9083], ["O", "2e", 0.956, 0.25, 0.5921], ["O", "2e", 0.9876, 0.25, 0.1467], ["Cl", "2e", 0.5448, 0.25, 0.8171]], "relaxed_in": "r²SCAN+rVV10", "starting_structure": "a measured one from the Crystallography Open Database"}, "values": {"has_imaginary_modes": false, "highest_frequency_cm-1": 592, "optical_frequencies_at_gamma_cm-1": [72, 73, 76, 78, 88, 91, 100, 106, 113, 127, 144, 156, 162, 216, 216, 258, 265, 310, 325, 376, 425, 430, 438, 487, 531, 540, 571], "highest_longitudinal_frequency_at_gamma_cm-1": 580, "frequencies_at_zone_boundary_cm-1": {"q = (1/2, 0, 0)": [20, 30, 51, 64, 65, 83, 87, 89, 98, 106, 109, 112, 133, 136, 146, 168, 218, 250, 265, 265, 311, 322, 389, 426, 430, 438, 487, 540, 569, 570], "q = (0, 0, 1/2)": [32, 43, 46, 59, 72, 75, 76, 96, 106, 112, 113, 113, 137, 139, 153, 158, 216, 217, 260, 275, 318, 355, 361, 401, 448, 488, 501, 540, 557, 584], "q = (1/2, 0, 1/2)": [33, 38, 56, 62, 63, 76, 87, 94, 95, 110, 111, 115, 121, 137, 150, 163, 224, 233, 256, 265, 319, 357, 372, 401, 448, 487, 500, 521, 540, 574], "q = (1/2, 1/2, 1/2)": [58, 58, 70, 70, 88, 88, 96, 96, 104, 104, 133, 133, 165, 165, 174, 174, 207, 207, 222, 222, 320, 320, 366, 366, 443, 443, 522, 522, 588, 588], "q = (1/2, 1/2, 0)": [64, 64, 77, 77, 83, 83, 94, 94, 101, 101, 133, 133, 166, 166, 173, 173, 210, 210, 224, 224, 302, 302, 379, 379, 458, 458, 511, 511, 590, 590], "q = (0, 1/2, 1/2)": [65, 65, 78, 78, 87, 87, 99, 99, 105, 105, 136, 136, 161, 161, 174, 174, 208, 208, 224, 224, 318, 318, 366, 366, 445, 445, 528, 528, 590, 590], "q = (0, 1/2, 0)": [67, 67, 76, 76, 80, 80, 95, 95, 107, 107, 136, 136, 164, 164, 172, 172, 210, 210, 223, 223, 301, 301, 378, 378, 463, 463, 513, 513, 589, 589]}, "dispersion_cm-1": {"(ζ, 0, 0)": {"ζ = 0": [0, 0, 0, 72, 73, 77, 78, 88, 96, 100, 106, 113, 127, 147, 156, 162, 216, 252, 259, 265, 310, 325, 391, 425, 430, 439, 487, 540, 569, 571], "ζ = 1/4*": [14, 20, 39, 66, 68, 79, 81, 88, 97, 103, 107, 113, 129, 142, 154, 164, 217, 251, 260, 267, 311, 324, 390, 426, 430, 438, 487, 540, 568, 571], "ζ = 1/2": [20, 30, 51, 64, 65, 83, 87, 89, 98, 106, 109, 112, 133, 136, 146, 168, 218, 250, 265, 265, 311, 322, 389, 426, 430, 438, 487, 540, 569, 570]}, "(0, ζ, 0)": {"ζ = 0": [0, 0, 0, 72, 76, 78, 83, 91, 98, 100, 106, 113, 127, 144, 156, 162, 216, 216, 258, 265, 325, 376, 424, 430, 438, 487, 507, 531, 540, 571], "ζ = 1/4*": [15, 46, 68, 73, 77, 84, 92, 99, 99, 110, 123, 134, 139, 157, 158, 162, 218, 219, 235, 246, 316, 330, 400, 410, 448, 470, 505, 523, 578, 578], "ζ = 1/2": [67, 67, 76, 76, 80, 80, 95, 95, 107, 107, 136, 136, 164, 164, 172, 172, 210, 210, 223, 223, 301, 301, 378, 378, 463, 463, 513, 513, 589, 589]}, "(0, 0, ζ)": {"ζ = 0": [0, 0, 0, 72, 73, 76, 78, 88, 100, 106, 113, 122, 127, 147, 156, 162, 216, 218, 265, 286, 310, 325, 376, 425, 430, 487, 501, 540, 571, 571], "ζ = 1/4*": [18, 27, 42, 59, 69, 73, 84, 93, 105, 106, 113, 115, 135, 143, 154, 160, 216, 217, 263, 279, 314, 338, 371, 410, 442, 487, 501, 540, 561, 580], "ζ = 1/2": [32, 43, 46, 59, 72, 75, 76, 96, 106, 112, 113, 113, 137, 139, 153, 158, 216, 217, 260, 275, 318, 355, 361, 401, 448, 488, 501, 540, 557, 584]}}, "density_of_states": {"bin_width_cm-1": 40, "percent_of_modes": [3, 13, 19, 12, 6, 10, 3, 3, 3, 5, 4, 5, 4, 3, 6]}, "mean_frequency_cm-1": 236, "mean_frequency_by_element_cm-1": {"Bi": 115, "Cd": 121, "O": 402, "Cl": 142}, "debye_temperature_of_the_mean_frequency_K": 453, "widest_gap_cm-1": 32, "branch_groups": [{"branches": 16, "range_cm-1": [0, 175], "kinetic_energy_percent": {"Bi": 35, "Cd": 34, "Cl": 27}}, {"branches": 4, "range_cm-1": [207, 288], "kinetic_energy_percent": {"O": 47, "Cl": 40}}, {"branches": 10, "range_cm-1": [301, 592], "kinetic_energy_percent": {"O": 95}}], "zero_point_energy_meV_per_atom": 43.9, "vibrational_free_energy_meV_per_atom": {"50 K": 43, "100 K": 39, "200 K": 21, "298 K": -6, "600 K": -130, "1000 K": -351}, "vibrational_entropy_J_per_K_mol_atoms": {"50 K": 4.3, "100 K": 11.3, "200 K": 22.5, "298 K": 30.7, "600 K": 46.8, "1000 K": 59.2}, "isochoric_heat_capacity_J_per_K_mol_atoms": {"50 K": 7.2, "100 K": 13.1, "200 K": 19.1, "298 K": 21.7, "600 K": 24.0, "1000 K": 24.6}, "isochoric_specific_heat_at_298_K_J_per_g_K": 0.279, "mean_on_site_force_constant_N_per_m": {"Bi": 249, "Cd": 125, "O": 169, "Cl": 51}, "rms_displacement_along_one_axis_at_298_K_Å": null, "rms_displacement_along_one_axis_at_0_K_Å": null, "rms_displacement_by_axis_at_298_K_Å": null}, "ground_state": {"method": "r²SCAN+rVV10", "program": "dft", "energy_above_hull_meV_per_atom": 0, "magnetic_order": "none"}, "notes_on_the_results": {"notes": ["No mode is imaginary at the wavevectors that were calculated. Between them the interpolation dips to 10i cm⁻¹ in a few modes, which is probably its own error. Calculated directly at q = (0, 1/6, 0), where it gave 10i, the lowest mode is 16 cm⁻¹.", "The zone's boundary is listed only where a wave doubles the cell. The softest mode there has 58% of its kinetic energy on Bi and 32% on Cd, and moves the atoms mostly along b.", "The displacements are unsettled and may be far off, and the sums at 50 to 200 K are less sure than the rest, since they rest on the longest waves, which the interpolation makes too soft."]}, "run_times": {"this_property": ["r²SCAN+rVV10 single point, 22 runs (10 atoms): from 16 s (108 k-points) to 24 s (96 k-points) on 4 vCPUs (AMD EPYC), summing to 7.9 min.", "r²SCAN+rVV10 single point, 70 runs: from 11 s (20 atoms, 48 k-points) to 65 s (60 atoms, 18 k-points) on 16 vCPUs, summing to 22 min.", "r²SCAN DFPT permittivity and Born charges with their ground state (10 atoms, 48 k-points, further k-points of its own for the field's response): 30 s on 16 vCPUs (Intel Xeon).", "phonopy, phonon spectrum and thermal properties from given force constants (10 atoms): 3 s on 4 vCPUs (Intel Xeon).", "phonopy, phonon density of states from given force constants (10 atoms): 2 s on 4 vCPUs (Intel Xeon).", "phonopy, phonon dispersion from given force constants (10 atoms): 1 s on 4 vCPUs (Intel Xeon).", "Together these used 6.5 vCPU-hours."]}}